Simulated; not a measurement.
{"formula": "Y2Cu2Ga", "space_group": "Immm", "property": "relaxed structure and formation energy", "method": {"name": "r²SCAN", "program": "dft", "known_error": "On alloys and other crystals with few anions or none in our tests, it missed measured formation enthalpies by 0.05 eV per atom and volumes by 1.5% on average. Its competing phases and elements may have used any of our builds. Put on one zero, their energies agreed within 0.13 meV per atom in nine of ten, but about one magnetic run in fifty ended in another state."}, "notes": ["A learned potential took the relaxation's first steps, and DFT finished it. No distortion of lower symmetry was looked for, except any that an order of spins or orbitals brings, so the crystal may be unstable against one.", "The hull is built from a list of measured and predicted phases of these elements, in the same method. Most of those were relaxed by a learned potential and then loosely by DFT, which in a few left the potential's cell as it was.", "In our tests the cohesive energies of 22 transition metals missed by 0.4 eV per atom on average, and a compound carries its elements' errors in proportion.", "The states at the Fermi level are averaged over about 0.1 eV.", "The formation energy is relative to hcp Y (ferromagnetic in r²SCAN, unlike the real metal; the moments lower that metal by about 40 meV per Y atom), fcc Cu and α-Ga."], "caution": "Some of these results are doubtful; see the notes after them.", "values": {"formation_energy_eV_per_atom": -0.414, "energy_above_hull_meV_per_atom": 38, "cohesive_energy_eV_per_atom": 4.19, "band_gap_eV": 0.0, "states_at_fermi_level_per_eV_per_atom": 0.61, "unenhanced_sommerfeld_coefficient_mJ_per_K2_per_mol_of_atoms": 1.43, "density_g_per_cm3": 6.36, "volume_Å3_per_atom": 19.55, "magnetic_order": "ferromagnetic", "kind_of_order_is_decided_in_this_method": false, "net_moment_μB_per_formula_unit": 0.63, "dimensions_of_bonding": 3, "is_polar": false, "nearest_neighbours_Å": {"Cu–Cu": 2.52, "Cu–Ga": 2.55, "Y–Cu": 2.96}, "neighbours": {"Y": "6 Cu (2 at 2.96 and 4 at 2.99 Å), 4 Ga (2 at 3.21 and 2 at 3.32 Å) and 5 Y (1 at 3.44 and 4 at 3.53 Å)", "Cu": "2 Cu at 2.52 and 2.90 Å, 2 Ga at 2.55 Å and 6 Y (2 at 2.96 and 4 at 2.99 Å)", "Ga": "4 Cu at 2.55 Å and 8 Y (4 at 3.21 and 4 at 3.32 Å) [icosahedron]"}, "lowest_mixture_of_other_formulas": [{"formula": "YCu2", "space_group": "Imma", "share_of_atoms": 0.6, "formation_energy_eV_per_atom": -0.244, "structure_is_from": "the Materials Project"}, {"formula": "YGa", "space_group": "Cmcm", "share_of_atoms": 0.4, "formation_energy_eV_per_atom": -0.764, "structure_is_from": "the Materials Project"}], "energy_above_that_mixture_meV_per_atom": 38}, "structure": {"cell": {"a": 4.186, "b": 5.429, "c": 8.605}, "sites": [["Y", "4i", 0, 0, 0.3001], ["Cu", "4g", 0, 0.2675, 0], ["Ga", "2b", 0, 0.5, 0.5]], "relaxed_in": "r²SCAN", "before_relaxation": {"source": "a calculated one from the Alexandria database", "space_group": "Immm", "cell": {"a": 4.168, "b": 5.542, "c": 8.653}, "sites": [["Y", "4i", 0, 0, 0.2996], ["Cu", "4g", 0, 0.2701, 0], ["Ga", "2b", 0, 0.5, 0.5]]}}, "notes_on_the_results": {"notes": ["Another structure of this formula, one from Alexandria in space group Cmmm, lies 4 meV per atom below the crystal, which counts as a tie, and its volume is about 2% larger.", "The magnetic order is undecided, since a rougher run with opposed spins, which are slight within the atomic spheres, ended near or below parallel spins and wasn't followed up. DFT often gives a metal weak moments that the real one lacks, so this one's may not be real."]}, "run_times": {"relaxation_and_ground_state": ["The learned potential PET-MAD, first guess at the structure, which DFT may not use (5 atoms): 15 s on 4 vCPUs (AMD EPYC).", "r²SCAN single point, 11 runs: from 8 s (5 atoms, 320 k-points, light settings) to 53 s (10 atoms, 160 k-points, spin-polarised, light settings) on 4 vCPUs (Intel Xeon), summing to 4.4 min.", "r²SCAN single point, 2 runs (10 atoms, spin-polarised, light settings): 39 s (216 k-points) and 42 s (240 k-points) on 16 vCPUs (Intel Xeon).", "r²SCAN relaxation, 3 runs (5 atoms): from 5 s (864 k-points, 5 steps) to 53 s (540 k-points, spin-polarised, 8 steps) on 16 vCPUs, summing to 75 s.", "r²SCAN single point with band energies (5 atoms, 864 k-points, bands at 331 k-points, spin-polarised): 17 s on 16 vCPUs (Intel Xeon).", "Together these used 65 vCPU-minutes."]}}